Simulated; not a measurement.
{"formula": "BaNiIrO6", "space_group": "P312", "property": "piezoelectric response", "method": {"name": "r²SCAN+U (U = 2.4 eV on Ni), from the Berry phases and stresses of strained cells, the Born charges and the vibrations at Γ, at 0 K, with those charges from Berry phases, and with the electronic permittivity in HSE06, in its magnetic order and averaged over that order's domains", "program": "dft", "known_error": "In our tests of r²SCAN on three crystals like wurtzite, d₃₃ was 2 to 20% from the measured one, and a soft crystal's coefficients, or those whose electrons' and atoms' parts largely cancel, can be much further off; none of those tests was on a magnet."}, "notes": ["Perturbation theory here doesn't take r²SCAN with spin, so the electronic permittivity, on which k² and g rest in part, is HSE06's. In our tests HSE06's electronic permittivity was 5% below the measured one in MnO, and 7 to 25% below PBEsol+U's in four oxides.", "The coefficients are the independent ones of one structural domain, in Voigt's notation, with x along a and y in the plane of a and b. e is for a held strain, and d for a free crystal. Both change sign in the inverted crystal.", "The values leave out spin–orbit coupling.", "The remaining notes are on the crystal's structure and ground state.", "The magnetic orders were compared without spin–orbit coupling, which is strong on Ir, and can change which is lowest.", "r²SCAN+U can choose the wrong magnetic order, or give one to a crystal that really has none."], "caution": "Some of these results are doubtful; see the notes after them.", "structure": {"cell": {"a": 5.035, "c": 5.815}, "sites": [["Ba", "1a", 0, 0, 0], ["Ni", "1d", "1/3", "2/3", 0.5], ["Ir", "1f", "2/3", "1/3", 0.5], ["O", "6l", 0.3713, -0.0082, 0.6799]], "relaxed_in": "r²SCAN+U (U = 2.4 eV on Ni)", "starting_structure": "a calculated one from the Alexandria database"}, "values": {"largest_longitudinal_e_C_per_m2": 0.1, "largest_longitudinal_d_pC_per_N": 2.4, "largest_shear_d_pC_per_N": 10.1, "size_of_hydrostatic_d_pC_per_N": 0.0, "largest_longitudinal_g_mV_m_per_N": 16.8, "largest_thickness_coupling_k2_percent": 0.0, "largest_shear_thickness_coupling_k2_percent": 1.0, "largest_clamped_film_e31f_C_per_m2": 0.36, "largest_harvesting_figure_GPa": 0.94, "e_C_per_m2": {"e14": -0.26, "e22": -0.1}, "d_pC_per_N": {"d14": -9.5, "d22": -2.4}, "elastic_constants_GPa": {"C11": 195, "C12": 90.7, "C13": 65.8, "C33": 137, "C44": 35.3, "C15": -15.9}}, "ground_state": {"method": "r²SCAN+U", "program": "dft", "energy_above_hull_meV_per_atom": 64, "magnetic_order": "antiferromagnetic"}, "notes_on_the_results": {"notes": ["Those differ slightly, which adds to the error of any difference between the runs, and can by itself fail a check.", "The longitudinal e is largest in size along the lattice's [1 −1 0], at −0.10 C/m². Of that, +0.25 comes from the electrons with the atoms held, and −0.35 from the atoms' shifts, to which the vibration at 517 cm⁻¹ (86% O and 14% Ni, by kinetic energy) gives −0.25.", "A plate's most nearly longitudinal thickness vibration has a coupling k² of under 0.1%, however the plate is cut. A shear thickness vibration's k² is up to 1.0%, with the normal along (x, y, z) = (−0.72, 0.00, 0.70). Its motion is along (x, y, z) = (0.00, 1.00, 0.00), with an e of 0.18 C/m² in size and a stiffness at zero field of 28.1 GPa. The static permittivity along that normal is 13.3.", "In a film that its substrate holds in the plane, the transverse coefficient e₃₁,f, which is the charge on its faces for a stretch in the plane, is up to 0.36 C/m² in size, with the film's normal along the lattice's [1 −1 0]. With that normal, e₃₁,f is +0.36 C/m² for a stretch along (x, y, z) = (0.39, 0.67, −0.63), against −0.18 for one across that. Of the +0.36, −0.45 comes from the electrons with the atoms held, and +0.81 from the atoms' shifts, to which the vibration at 517 cm⁻¹ (86% O and 14% Ni, by kinetic energy) gives +0.76. The harvesting figure e₃₁,f²/ε is up to 0.94 GPa, with the normal along (x, y, z) = (0.06, 0.97, 0.22), where the film's relative permittivity is 15.6.", "In size, the largest longitudinal d is 2.4 pC/N, along the lattice's [1 −1 0]. The largest voltage coefficient g of a plate with electrodes on its faces, which is d over the free crystal's permittivity, both along its normal, is 16.7 mV m/N, along the lattice's [1 −1 0]. The largest shear coefficient of any cut is 10.1 pC/N in size, with the field along (x, y, z) = (0.97, 0.00, 0.23), and the shear in the plane normal to the field. The crystal isn't polar, so an equal pressure on all sides gives no polarisation.", "The electrons' and the atoms' parts largely cancel, so e and the figures that follow from it are rough.", "For comparison, the crystal was relaxed again and calculated wholly in PBEsol, with a U of 2.5 eV on Ir and 6.2 eV on Ni. Its volume there is 1.3% smaller. Its gap on the k-mesh is then 0.40 eV. That gives a largest longitudinal e of 0.10 C/m² and d of 2.5 pC/N. That relaxation, and any run in PBEsol with phonons or Berry phases, count in this record's times, but not in its values.", "The remaining notes are on the crystal's structure and ground state.", "In its magnetic order, a distortion shifts atoms by up to 0.01 Å, which is averaged out in the structure that is given.", "The crystal has moments on Ir, which has no U, and in our tests on such compounds the gap in r²SCAN+U was typically a third of HSE06's."]}, "run_times": {"this_property": ["r²SCAN+U finite-difference Γ-point phonons with their ground state (36 atoms, 72 k-points, spin-polarised): 77 min on 16 vCPUs (Intel Xeon).", "r²SCAN+U single point with Berry-phase polarisation, 63 runs (36 atoms, spin-polarised): from 68 s to 7.1 min (both of those: 100 k-points) on 16 vCPUs, summing to 4.0 h.", "HSE06 single point (36 atoms, 18 k-points, spin-polarised): 77 s on 16 vCPUs (AMD EPYC).", "HSE06 DFPT permittivity and Born charges with their ground state (36 atoms, 18 k-points, further k-points of its own for the field's response, spin-polarised): 21 min on 32 vCPUs (Intel Xeon).", "r²SCAN+U single point with Berry-phase polarisation (36 atoms, 180 k-points, spin-polarised): 11 min on 32 vCPUs (Intel Xeon).", "PBEsol+U single point, 6 runs (36 atoms, 18 k-points, spin-polarised): 26 to 46 s each on 4 vCPUs (AMD EPYC), summing to 3.5 min.", "PBEsol+U single point, 2 runs (36 atoms, spin-polarised): 46 s (72 k-points) and 65 s (96 k-points) on 16 vCPUs (AMD EPYC).", "PBEsol+U search for the lowest filling of the orbitals (36 atoms, 9 k-points, spin-polarised, light settings): 1.9 min on 4 vCPUs (AMD EPYC).", "PBEsol+U relaxation (36 atoms, 45 k-points, spin-polarised, 5 steps): 37 s on 16 vCPUs (AMD EPYC).", "PBEsol+U single point with band energies, 2 runs (36 atoms, 72 k-points, spin-polarised): 64 s (bands at 17 k-points) and 3.0 min (bands at 107 k-points) on 16 vCPUs (AMD EPYC).", "PBEsol+U DFPT Γ-point phonons, permittivity and Born charges with their ground state (36 atoms, 72 k-points, further k-points of its own for the field's response, spin-polarised): 78 min on 16 vCPUs (Intel Xeon).", "PBEsol+U single point with Berry-phase polarisation, 9 runs (36 atoms, 180 k-points, spin-polarised): 3.2 to 12 min each on 16 vCPUs (Intel Xeon), summing to 48 min.", "Together these used 138 vCPU-hours."]}}